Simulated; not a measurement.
{"formula": "HfSnAs2", "space_group": "P-6m2", "property": "plasma frequency and Fermi velocity", "method": {"name": "r²SCAN", "program": "The DFT code and BoltzTraP2 26.3.1", "known_error": "In our tests on 28 metals, its plasma frequencies missed the measured ones by 13% in the median and were mostly too high, most of all in the magnets Fe and FeSn, at 1.7 and 2.6 times the measured."}, "notes": ["BoltzTraP2 interpolated the bands from 244 irreducible k-points. The sums over the Fermi surface are at 300 K, without spin–orbit coupling. The plasma frequency is Drude's, unscreened. All electrons are taken to have one mean free path λ, which isn't calculated. Correlations that make electrons heavier are left out.", "The remaining notes are on the crystal's structure and ground state.", "r²SCAN puts grey tin, the reference for Sn, about 0.1 eV per atom too far below white tin, the metal (against the real difference in Mehl et al., arXiv:2010.07168). So a metal's formation energy can be about 0.1 eV too high for each Sn atom, as our fit to measured intermetallics also finds, with a wide scatter. That changes its energy above the hull only where elemental Sn is a competing phase."], "structure": {"cell": {"a": 3.877, "c": 14.197}, "sites": [["Hf", "2g", 0, 0, 0.3827], ["Sn", "2h", "1/3", "2/3", 0.1244], ["As", "1a", 0, 0, 0], ["As", "1d", "1/3", "2/3", 0.5], ["As", "2i", "2/3", "1/3", 0.2788]], "relaxed_in": "r²SCAN", "starting_structure": "a calculated one from the Open Quantum Materials Database"}, "values": {"plasma_frequency_eV": 2.63, "rms_fermi_velocity_1e5_m_per_s": 6.13, "resistivity_times_mean_free_path_1e-16_ohm_m2": 45.3, "lowest_plasma_frequency_eV": 0.95, "highest_plasma_frequency_eV": 3.15, "resistivity_times_mean_free_path_along_best_axis_1e-16_ohm_m2": 31.7, "resistivity_times_mean_free_path_along_worst_axis_1e-16_ohm_m2": 331}, "ground_state": {"method": "r²SCAN", "program": "dft", "energy_above_hull_meV_per_atom": 88, "magnetic_order": "none"}, "notes_on_the_results": {"notes": ["The plasma frequency is 3.15 eV in the ab plane and 0.95 along c, with a root mean square of 2.63. On their own k-mesh, these sums have 0.16 states per eV and atom at the Fermi level.", "The resistivity times λ is 31.7 × 10⁻¹⁶ Ω m² in the ab plane and 331 along c, with a harmonic mean of 45.3."]}, "run_times": {"this_property": ["r²SCAN single point with band energies, 2 runs (8 atoms, 300 k-points): 30 s (bands at 99 k-points) and 39 s (bands at 57 k-points) on 4 vCPUs.", "r²SCAN single point with band energies, 3 runs (8 atoms, 300 k-points): from 16 s (bands at 244 k-points) to 25 s (bands at 320 k-points) on 16 vCPUs (AMD EPYC), summing to 65 s.", "BoltzTraP2, band interpolation and Boltzmann transport, 3 runs (8 atoms, 5 bands): from 3 s (57 irreducible k-points) to 4 s (244 irreducible k-points) on 4 vCPUs (AMD EPYC), summing to 11 s.", "Together these used 23 vCPU-minutes."]}}